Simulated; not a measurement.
{"formula": "C12H26Br2N2O2", "space_group": "P-1", "property": "relaxed structure and formation energy", "method": {"name": "r²SCAN+rVV10", "program": "dft", "known_error": "On molecular and organic crystals with hydrogen in our tests, none with a Hubbard U, it put 14 formation energies 0.1 eV per atom below their measured enthalpies, and made volumes 5% too small, on average. Its competing phases and elements may have used any of our builds. Put on one zero, their energies agreed within 0.13 meV per atom in nine of ten, but about one magnetic run in fifty ended in another state."}, "notes": ["The hull is built from a list of measured and predicted phases of these elements, in the same method. Most of those were relaxed by a learned potential and then loosely by DFT, which in a few left the potential's cell as it was.", "The formation energy leaves out zero-point energy, which matters with so much hydrogen, and in our tests those of compounds rich in N–H bonds lay 0.06 to 0.19 eV per atom below their measured enthalpies.", "The cohesive energy is relative to free atoms, and not to free molecules.", "An organic compound can lie far above the hull and still keep, since its bonds change only over high barriers.", "The groups are judged by their atoms' distances, and leave out bonds to metals.", "A label such as C1 counts that element's sites, in the structure's order.", "The formation energy is relative to graphite, H₂ molecules, O₂ molecules, N₂ molecules and solid Br₂.", "Our list of phases has no other structure of this formula, so none was compared.", "In a crystal of molecules, the gap in r²SCAN+rVV10 was typically 35 to 45% narrower than by G₀W₀ in our tests."], "values": {"formation_energy_eV_per_atom": -0.297, "energy_above_hull_meV_per_atom": 114, "cohesive_energy_eV_per_atom": 4.2, "band_gap_eV": 5.49, "gap_is_direct": true, "least_direct_gap_eV": 5.49, "density_g_per_cm3": 1.71, "volume_Å3_per_atom": 8.62, "magnetic_order": "none", "covalent_groups_of_non_metals_per_formula_unit": {"C12H26N2O2": 1}, "dimensions_of_bonding": 0, "is_polar": false, "nearest_neighbours_Å": {"H–O": 0.98, "H–N": 1.03, "C–H": 1.09, "H–Br": 2.22}, "neighbours": {"C1": "2 H at 1.09 Å (109° apart), 1 N at 1.48 Å and 1 C at 1.52 Å (N–C–C 109°)", "C2, C4 and C5": "2 H at 1.09 to 1.10 Å (107 to 108° apart) and 2 C at 1.52 to 1.55 Å (C–C–C 103 to 106°)", "C3": "1 H at 1.09 Å, 1 N at 1.49 Å and 2 C at 1.52 Å", "C6": "1 H at 1.10 Å, 1 O at 1.42 Å and 2 C at 1.52 and 1.54 Å", "H1, H2, H3, H4, H6, H7, H8, H9, H12 and H13": "1 C at 1.09 to 1.10 Å", "H5": "1 N at 1.03 Å, facing 1 O at 2.40 Å (N–H···O 113°)", "H10": "1 N at 1.05 Å, facing 1 Br at 2.22 Å (N–H···Br 161°)", "H11": "1 O at 0.98 Å, facing 1 Br at 2.27 Å (O–H···Br 170°)", "O": "1 H at 0.98 Å and 1 C at 1.42 Å", "N": "2 H at 1.03 and 1.05 Å (107° apart) and 2 C at 1.48 and 1.49 Å (C–N–C 114°)", "Br": "2 H at 2.22 and 2.27 Å (89° apart)"}, "lowest_mixture_of_other_formulas": [{"formula": "CH4", "space_group": "I-43m", "share_of_atoms": 0.398, "formation_energy_eV_per_atom": -0.258, "structure_is_from": "the Materials Project"}, {"formula": "NH4Br", "space_group": "P-43m", "share_of_atoms": 0.273, "formation_energy_eV_per_atom": -0.6, "structure_is_from": "the Materials Project"}, {"formula": "C", "share_of_atoms": 0.193}, {"formula": "H2O", "space_group": "R-3", "share_of_atoms": 0.136, "formation_energy_eV_per_atom": -1.067, "structure_is_from": "the Materials Project"}], "energy_above_that_mixture_meV_per_atom": 114}, "measured": ["Measured at 173 K: a = 6.038 Å, b = 7.234 Å, c = 10.022 Å, α = 103.44°, β = 95.04° and γ = 108.45° (Inorganic Chemistry, 2010; COD 4316415). The relaxed volume is 4.6% smaller. In the measured cell, the relaxed fractional coordinates put every atom but H within 0.24 Å of its measured place, and every H within 0.40 Å. A measured place of H is often rough, above all where it was found with X-rays, which hardly see H and put it too near the atom that it is bonded to.", "Measured: volume 9.04 Å³/atom (173 K, diffraction)."], "structure": {"cell": {"a": 5.937, "b": 7.132, "c": 10.068, "alpha": 105.3, "beta": 96.67, "gamma": 108.89}, "sites": [["C", "2i", 0.0139, 0.0318, 0.4344], ["C", "2i", 0.1356, 0.9102, 0.8438], ["C", "2i", 0.1158, 0.7599, 0.7004], ["C", "2i", 0.1815, 0.7924, 0.9462], ["C", "2i", 0.2935, 0.6375, 0.8702], ["C", "2i", 0.3118, 0.6718, 0.727], ["H", "2i", 0.0333, 0.1051, 0.6586], ["H", "2i", -0.0097, 0.2942, 0.0314], ["H", "2i", 0.0624, 0.3681, 0.3378], ["H", "2i", 0.027, 0.0512, 0.1491], ["H", "2i", 0.141, 0.7489, 0.4944], ["H", "2i", 0.1719, 0.4762, 0.8507], ["H", "2i", 0.1999, 0.1373, 0.4448], ["H", "2i", 0.2909, 0.0564, 0.8641], ["H", "2i", 0.2996, 0.9, 0.0471], ["H", "2i", 0.3318, 0.9722, 0.6163], ["H", "2i", 0.3951, 0.4347, 0.6337], ["H", "2i", 0.4705, 0.6588, 0.93], ["H", "2i", 0.4907, 0.7922, 0.7361], ["O", "2i", 0.2699, 0.4909, 0.612], ["N", "2i", 0.1545, 0.8595, 0.588], ["Br", "2i", 0.3594, 0.7216, 0.2933]], "relaxed_in": "r²SCAN+rVV10", "before_relaxation": {"source": "a measured one from the Crystallography Open Database", "space_group": "P-1", "cell": {"a": 6.038, "b": 7.234, "c": 10.022, "alpha": 103.44, "beta": 95.04, "gamma": 108.45}, "sites": [["C", "2i", 0.021, 0.039, 0.4364], ["C", "2i", 0.1019, 0.8814, 0.8391], ["C", "2i", 0.1043, 0.7502, 0.6984], ["C", "2i", 0.1473, 0.7629, 0.9396], ["C", "2i", 0.2671, 0.6215, 0.8673], ["C", "2i", 0.2947, 0.6614, 0.7252], ["H", "2i", 0.0011, 0.0755, 0.6461], ["H", "2i", 0.0041, 0.316, 0.0377], ["H", "2i", 0.052, 0.3631, 0.3334], ["H", "2i", 0.0534, 0.1003, 0.1574], ["H", "2i", 0.1422, 0.765, 0.5061], ["H", "2i", 0.1686, 0.4784, 0.8557], ["H", "2i", 0.1856, 0.1349, 0.4517], ["H", "2i", 0.2281, 0.0162, 0.8609], ["H", "2i", 0.251, 0.8567, 0.0271], ["H", "2i", 0.2995, 0.9519, 0.6123], ["H", "2i", 0.362, 0.437, 0.6307], ["H", "2i", 0.4241, 0.6498, 0.9227], ["H", "2i", 0.4542, 0.7651, 0.7325], ["O", "2i", 0.2615, 0.4904, 0.614], ["N", "2i", 0.1486, 0.8574, 0.5881], ["Br", "2i", 0.3797, 0.7374, 0.301]]}}, "notes_on_the_results": {"notes": ["DFT reaches this structure both by itself and after a learned potential has taken the relaxation's first steps. No distortion of lower symmetry was looked for, except any that an order of spins or orbitals brings, so the crystal may be unstable against one.", "The strongest bonds, judged by their lengths, form separate C₁₂H₂₆O₂N₂ groups and single Br atoms, and the shortest contact between those is H–Br at 2.22 Å. Between atoms other than H it is O–N at 2.96 Å.", "No moments survive from a start with parallel spins.", "The band gap is direct, at the zone-boundary point k = (0.5, 0, −0.5). Here k is in the reciprocal axes of the conventional cell."]}, "run_times": {"relaxation_and_ground_state": ["The learned potential PET-MAD, first guess at the structure, which DFT may not use (44 atoms): 4.8 min on 4 vCPUs (AMD EPYC).", "r²SCAN+rVV10 single point, 2 runs (44 atoms, 24 k-points, spin-polarised): 6 to 11 s each on 16 vCPUs (AMD EPYC).", "r²SCAN+rVV10 relaxation, 5 runs (44 atoms): from 10 s (24 k-points, 2 steps) to 22 s (18 k-points, 11 steps) on 16 vCPUs (AMD EPYC), summing to 86 s.", "r²SCAN+rVV10 single point with band energies, 3 runs (44 atoms, 24 k-points): from 6 s (bands at 15 k-points) to 18 s (bands at 117 k-points) on 16 vCPUs (AMD EPYC), summing to 34 s.", "Together these used 56 vCPU-minutes."]}}